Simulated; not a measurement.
{"formula": "TiBr3", "space_group": "P6_3/mcm", "property": "electronic permittivity and Born charges", "method": {"name": "HSE06 perturbation theory, with the ions held, on the structure from r²SCAN+U+rVV10 (U = 1.4 eV on Ti), in its magnetic order and averaged over that order's domains", "program": "dft", "known_error": "In our tests of HSE06 on 15 magnetic insulators, beside four in which it gave no value or didn't finish, the electronic permittivity was typically 6% from the measured one, and no crystal's mean error was much over 10%, except in two compounds of Eu, whose values were 20 and 51% too high, but no tested crystal was made of layers or chains."}, "notes": ["The indices and the reflectance, at normal incidence, hold well below the gap and above the vibrations, and the polarisability is by Clausius and Mossotti's relation. A single permittivity is a mean over directions, and the single index and the reflectance follow from the mean electronic permittivity. The principal indices are listed lowest first, and the birefringence is their spread.", "Tensors have x along a and y in the plane of a and b, and a Born tensor is that of the atom at its site's listed position, with a row for each direction of the field.", "The structure's stability wasn't tested in HSE06.", "The remaining notes are on the crystal's structure and ground state.", "In our tests on five chlorides and bromides, the gap in r²SCAN with a U was up to 1.5 eV too narrow.", "r²SCAN+U+rVV10 can choose the wrong magnetic order, or give one to a crystal that really has none.", "A U can give moments to a compound with one d electron that really has none, as it does the metal SrVO₃, and VO₂, whose ions really pair."], "caution": "The crystal's structure or ground state is in some doubt; see the notes after the results.", "values": {"electronic_permittivity": 4.05, "refractive_index": 2.01, "principal_refractive_indices": [1.888, 1.888, 2.242], "birefringence": 0.354, "reflectance_below_the_gap": 0.113, "electronic_polarisability_Å3_per_formula_unit": 14.0, "electronic_permittivity_tensor": [[3.57, 0, 0], [0, 3.57, 0], [0, 0, 5.03]], "born_charges_e": [{"site": "Ti", "mean": 3.04, "tensor": [[2.32, 0, 0], [0, 2.32, 0], [0, 0, 4.47]]}, {"site": "Br", "mean": -1.01, "tensor": [[-1.23, 0, 0], [0, -0.32, 0], [0, 0, -1.49]]}]}, "structure": {"cell": {"a": 6.584, "c": 6.174}, "sites": [["Ti", "2b", 0, 0, 0], ["Br", "6g", 0.315, 0, 0.25]], "relaxed_in": "r²SCAN+U+rVV10 (U = 1.4 eV on Ti)", "starting_structure": "a calculated one from the Materials Cloud three-dimensional crystals database, as copied in the data set Massive Atomic Diversity"}, "ground_state": {"method": "r²SCAN+U+rVV10", "program": "dft", "energy_above_hull_meV_per_atom": 20, "magnetic_order": "antiferromagnetic"}, "notes_on_the_results": {"notes": ["The remaining notes are on the crystal's structure and ground state.", "The crystal lies 20 meV per atom above another structure of this formula, a measured one (COD 1535702) in space group P-1."]}, "run_times": {"this_property": ["HSE06 single point (16 atoms, 12 k-points, spin-polarised): 3.9 min on 16 vCPUs (AMD EPYC).", "HSE06 DFPT permittivity and Born charges with their ground state (16 atoms, 12 k-points, further k-points of its own for the field's response, spin-polarised): 2.5 min on 32 vCPUs (AMD EPYC).", "Together these used 2.4 vCPU-hours."]}}